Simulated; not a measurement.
{"formula": "NiTeSe2", "space_group": "P2_1", "property": "one free layer's structure and bands, and the energy to peel it off the crystal", "method": {"name": "r²SCAN+rVV10, with HSE06 for the gap that is marked so", "program": "dft", "known_error": "In our tests its exfoliation energies lay within the wide scatter of measurements for three crystals and 35% under the one measurement for a fourth, the gaps of 11 monolayers were on average a fifth narrower than tunnelling spectra give on a substrate (which itself narrows them), and the ionisation energies of three dichalcogenides were within 0.15 eV of the usual values on a substrate, so that with the narrow gaps their affinities came out 0.4 to 0.6 eV too large, while wide-gap BN's ionisation energy was 1.5 eV too small. Those tests were all without HSE06."}, "notes": ["Energies are for each Å² that the layer has in the crystal.", "X lies along the layer's a, and Y along its b.", "Here k is in the reciprocal vectors of the layer's cell.", "The layer's other figures leave out spin–orbit coupling.", "The shortest contact between the crystal's layers is Te–Se.", "The layer was relaxed with about 14 Å of vacuum between its images, keeping its symmetry, and wasn't tested for distortions or unstable vibrations. Its cell is converged to about 0.3% by its stress, with any steps made between relaxations in fixed cells.", "The space group and the ground state are the bulk crystal's, as are the sizes of the errors in the later notes, though their warnings about the method hold for the layer too.", "The remaining notes are on the crystal's structure and ground state.", "Without spin–orbit coupling, a narrow gap in r²SCAN+rVV10 of a compound of Sb, Te, Hg or Tl can be too wide as well as too narrow."], "caution": "Some of these results are doubtful; see the notes after them.", "values": {"exfoliation_energy_meV_per_Å2": 25.5, "exfoliation_energy_meV_per_atom": 140, "layer_band_gap_eV": 1.08, "layer_gap_is_direct": null, "layer_least_direct_gap_eV": 1.13, "layer_least_direct_gap_at": "Y", "layer_band_gap_hse06_eV": 1.75, "layer_band_gap_with_spin_orbit_eV": 1.03, "layer_ionisation_energy_eV": 5.09, "layer_electron_affinity_eV": 4.01, "layer_magnetic_order": "none", "layer_thickness_between_outermost_nuclei_Å": 2.59, "layer_strain_when_freed_percent": {"least": -6.9, "greatest": -0.7}, "layer_spacing_in_the_crystal_Å": 4.22, "shortest_contact_between_layers_Å": 3.29}, "structure": {"free_layer": {"layer_group_in_its_standard_setting": "p2_111", "cell": {"a": 6.015, "b": 6.77, "gamma": 90.0}, "columns": ["element", "x", "y", "height_Å"], "atoms": [["Ni", 0.5774, 0.1889, -0.515], ["Ni", 0.0774, 0.8111, 0.515], ["Te", 0.2221, 0.3402, -1.004], ["Te", 0.7221, 0.6598, 1.004], ["Se", 0.6809, 0.499, -1.296], ["Se", 0.9245, 0.0495, -0.761], ["Se", 0.4245, 0.9505, 0.761], ["Se", 0.1809, 0.501, 1.296]], "relaxed_in": "r²SCAN+rVV10"}, "bulk_crystal": {"cell": {"a": 4.519, "b": 6.06, "c": 7.27, "beta": 110.92}, "sites": [["Ni", "2a", 0.0899, 0, 0.3342], ["Te", "2a", 0.2104, 0.6532, 0.2095], ["Se", "2a", 0.135, 0.3494, 0.4635], ["Se", "2a", 0.3059, 0.1011, 0.097]], "relaxed_in": "r²SCAN+rVV10", "starting_structure": "a calculated one from the Alexandria database"}}, "ground_state": {"method": "r²SCAN+rVV10", "program": "dft", "energy_above_hull_meV_per_atom": 113, "magnetic_order": "none"}, "notes_on_the_results": {"notes": ["The layer's gap comes out indirect, with its valence top at Y and its conduction bottom at a point near k = (0.25, 0.4), but by under 0.1 eV, too little for the method to settle.", "In HSE06, by the DFT code, at the same positions and without spin–orbit coupling, the layer's gap is 1.75 eV, indirect by 0.19 eV. The crystal's gap in HSE06 is 1.34 eV.", "In the DFT code's r²SCAN+rVV10, the layer's gap is 1.03 eV with spin–orbit coupling and 1.08 eV without."]}, "run_times": {"this_property": ["r²SCAN+rVV10 single point, 11 runs (8 atoms): from 13 s (12 k-points, cell with vacuum) to 41 s (225 k-points) on 4 vCPUs (AMD EPYC), summing to 4.8 min.", "r²SCAN+rVV10 single point (8 atoms, 225 k-points): 13 s on 16 vCPUs (AMD EPYC).", "r²SCAN+rVV10 relaxation in a fixed cell, 7 runs (8 atoms, 25 k-points, cell with vacuum): from 12 s to 18 s (both of those: 6 steps) on 16 vCPUs (AMD EPYC), summing to 1.7 min.", "r²SCAN+rVV10 single point with band energies, 4 runs (8 atoms, 16 k-points, cell with vacuum): from 16 s (bands at 42 k-points) to 27 s (bands at 75 k-points) on 16 vCPUs (AMD EPYC), summing to 86 s.", "HSE06 single point with band energies (8 atoms, 18 k-points, bands at 4 k-points): 36 s on 32 vCPUs (AMD EPYC).", "HSE06 single point with band energies (8 atoms, 72 k-points, bands at 7 k-points): 34 s on 16 vCPUs (AMD EPYC).", "r²SCAN+rVV10+SOC single point with band energies (8 atoms, 12 k-points, bands at 16 k-points, cell with vacuum): 25 s on 16 vCPUs (AMD EPYC).", "Together these used 1.8 vCPU-hours."]}}